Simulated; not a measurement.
{"stack_from_the_bottom_up": "MoSi2(110) | Si-terminated NiSi2(111)", "subject": "The electrical resistance and the adhesion of a clean, sharp join of two conductors, as at the floor of a via in a chip's wiring.", "series": ["Sharp joins with MoSi2(110) (what changes is the other conductor, and with it the match of the lattices)", "Sharp joins with Si-terminated NiSi2(111) (what changes is the other conductor, and with it the match of the lattices)"], "method": {"structure": "Plane-wave PAW r²SCAN in our DFT code, at 0 K, with a smooth cutoff centred on 480 eV and no spin–orbit coupling. The slab has 90 atoms and 52 Å², with vacuum beyond it and a dipole correction. Its crystals share one plane lattice, at which each bulk was relaxed along the normal. Each lead's outer planes keep that bulk's spacing, and the upper ones move as one block. The rest was relaxed with 16 k-points in the plane and 0.2 eV of Gaussian smearing, without spin.", "search": "The learned potentials PET-MAD-XS and PET-MAD proposed forms, in 765 relaxations and short anneals. Those varied each crystal's translation and twin, and the number of each lead's atoms at its face (by whole formula units), which come from or go to its bulk. The first, independent searches ended 0.00 and 0.08 J/m² over PET-MAD's lowest, and others went on from their forms, so a lower one may well exist. r²SCAN relaxed 5 forms, and the lowest that kept both leads' crystals whole is given. The faces, their terminations and orientation, and the repeat were chosen, and not searched. The interfaces were kept sharp, so mixing and reaction weren't tried.", "resistance": "Landauer transmission at zero bias between two semi-infinite perfect crystals, from plane-wave PAW DFT in our DFT code, in r²SCAN, PBEsol and LAK (the meta-GGA of Lebeda, Aschebrock and Kümmel), all on one structure. The junction's potential comes from a slab of 171 atoms, with about 15 Å or more of each crystal, k-points that span 38 Å or more, a Gaussian smearing of 0.1 eV and no search for lower electronic states. Each crystal's potential comes from a bulk run of its own. The plane waves fade out smoothly around 480 eV in r²SCAN, 360 eV in PBEsol and 570 eV in LAK. The conductance per area, G, is averaged over the electrons' energies at 300 K, with the atoms at rest, and is summed over 1,115 inequivalent k-points in r²SCAN, which the program refined. With G₁ and G₂ the perfect crystals' ballistic conductances, the specific resistance is 1/G − (1/G₁ + 1/G₂)/2, a formula that takes the arriving electrons' directions to be randomised. 1 fΩ m² is 10⁻¹⁵ Ω m².", "adhesion": "The work of adhesion parts two materials. A bare lead is left with a perfect, pure face, for which any atoms come from or go to its bulk. Each half keeps the stack's plane lattice, and was shaken and relaxed by r²SCAN, with no search for reconstructions. The energies are single points with 36 k-points and 0.15 eV of smearing, extrapolated to none, each with a search for lower electronic states, which tries other magnetic orders in r²SCAN only. PBEsol and RPBE use r²SCAN's structures, scaled evenly to their own mean volume of the two leads."}, "checks_and_errors": {"resistance": "This method missed its lab check. On sharp joins of 27 pairs of elemental metals, the main method differed from the resistances measured in cold, mostly sputtered multilayers by a factor of 1.8 on average, with 16 too high, and several off by over threefold. A magnet counted by a quarter of the sum of its two spins' resistances. Without the 4 pairs that mix most in those samples the mean factor was 1.6. Where two pairs' measurements differ by over 75%, it ordered them rightly 83% of the time. Through a layer of h-BN it was many orders of magnitude under the one measurement, whose transferred sheet may not have been in clean contact. We found no usable measurement for a conducting liner, a residue or a compound's join. As a second code, SIESTA with TBtrans repeated 88 of our smaller junctions in PBEsol, on the same structures and by the same formula. Of those, 53 had a liner or residue, and 81 were drawn at random. It gave no result on 2 more. It hadn't finished 2 more. Our DFT code's whole resistance differed from SIESTA's by a median 1.9%, and by at most 17%.", "adhesion": "Works of adhesion missed our lab check, on 12 similar pairs, nearly all with Cu. Clean cells at 0 K differed from the measurements, most of which were made hot, by 99% of their size on average (10 too high).", "our_tests_of_these_stacks": "In 12 stacks, longer leads with refined k-points moved the resistance by under 4%, but by 9% through graphene. In eight, denser k-points moved the work by under 1%. Relaxing 4 Å more of each lead moved the work by up to 3%, and the resistance by up to 4% in six joins and by 5, 9 and 21% through three crystalline films. In 12 joins drawn at random, a search of twice the effort from another seed found a form over 0.01 J/m² lower once, by 0.02 J/m². Another orientation can change both values far more. ", "limits": "A real join is often rough, mixed or contaminated. A small repeat has no widely spaced misfit dislocations, and fixes the crystals' orientation and strain."}, "layers_in_r²SCAN": {"lower MoSi2": {"crystal": "C11b", "surface_cells": 3, "principal_strains_in_the_plane_percent": [-1.3, -1.4], "strain_along_the_normal_percent": 0.5}, "upper NiSi2": {"crystal": "fluorite", "surface_cells": 4, "principal_strains_in_the_plane_percent": [1.5, 1.3], "strain_along_the_normal_percent": -0.9, "least_angle_between_its_closest_rows_and_those_of_the_crystal_below_deg": 0}, "atoms_added_to_the_lower_and_the_upper_lead's_perfect_face": [0, -3]}, "resistance": {"by_method": {"r²SCAN": {"specific_resistance_fOhm_m2": 9.96, "conductance_per_fOhm_m2": 0.06529, "perfect_crystal's_ballistic_conductance_per_fOhm_m2": {"lower MoSi2": 0.113, "upper NiSi2": 0.544}, "percent_of_channels_reflected": {"lower MoSi2": 42.1, "upper NiSi2": 88.0}, "percent_that_must_reflect_for_want_of_a_channel_at_the_same_wavevector_of_this_cell": {"lower MoSi2": 0.0, "upper NiSi2": 79.0}, "program's_estimate_of_the_k_sum's_error_in_the_conductance_percent": 1.0}, "PBEsol": {"specific_resistance_fOhm_m2": 8.35, "conductance_per_fOhm_m2": 0.07521, "perfect_crystal's_ballistic_conductance_per_fOhm_m2": {"lower MoSi2": 0.122, "upper NiSi2": 0.588}, "percent_of_channels_reflected": {"lower MoSi2": 38.4, "upper NiSi2": 87.2}, "percent_that_must_reflect_for_want_of_a_channel_at_the_same_wavevector_of_this_cell": {"lower MoSi2": 0.0, "upper NiSi2": 79.0}, "program's_estimate_of_the_k_sum's_error_in_the_conductance_percent": 0.9}, "LAK": {"specific_resistance_fOhm_m2": 12.0, "conductance_per_fOhm_m2": 0.05609, "perfect_crystal's_ballistic_conductance_per_fOhm_m2": {"lower MoSi2": 0.103, "upper NiSi2": 0.519}, "percent_of_channels_reflected": {"lower MoSi2": 45.6, "upper NiSi2": 89.2}, "percent_that_must_reflect_for_want_of_a_channel_at_the_same_wavevector_of_this_cell": {"lower MoSi2": 0.0, "upper NiSi2": 80.0}, "program's_estimate_of_the_k_sum's_error_in_the_conductance_percent": 0.9}}, "range_across_methods_as_percent_of_their_mean": 36.3, "what_it_adds_to_a_via_of_10_by_10_nm_in_r²SCAN_ohm": 99.6, "specific_resistance_if_the_join_scattered_every_electron_at_random_from_r²SCAN's_leads_fOhm_m2": 5.35}, "adhesion": {"lower MoSi2 | upper NiSi2": {"work_of_adhesion_J_m2": {"r²SCAN": 2.1, "PBEsol": 2.39, "RPBE": 1.76}, "work_functions_of_the_parted_faces_in_r²SCAN_eV": {"lower half": 4.11, "upper half": 4.71}}}, "other_low_forms": [{"r²SCAN_energy_over_the_given_form_J_m2": 0.04, "r²SCAN_specific_resistance_fOhm_m2": 13.0, "doubts": ["Some of these results are doubtful; see the notes after them."], "notes_on_the_results": {"doubts": ["In r²SCAN: a crystal has few channels. "]}}], "with_copper_for_comparison": {"Cu(111) | MoSi2(110)": {"specific_resistance_fOhm_m2": {"r²SCAN": 14.8, "PBEsol": 13.5, "LAK": 16.3}, "work_of_adhesion_J_m2": {"r²SCAN": 2.84, "PBEsol": 3.14, "RPBE": 2.22}}}, "bonds_and_charges_in_r²SCAN": {"lower MoSi2 | upper NiSi2": {"spacing_of_the_two_first_layers_A": 1.98, "their_ranges_of_heights_A": [0.27, 0.49], "pairs_of_the_two_materials": {"Si-Si": {"shortest_A": 2.38, "within_2.66_A": {"per_nm2": 3.9, "mean_A": 2.38}}, "Si-Ni": {"shortest_A": 2.33, "within_2.89_A": {"per_nm2": 11.6, "mean_A": 2.37}}, "Mo-Si": {"shortest_A": 2.45, "within_3.07_A": {"per_nm2": 7.7, "mean_A": 2.7}}, "Mo-Ni": {"shortest_A": 2.9, "within_3.3_A": {"per_nm2": 11.6, "mean_A": 2.92}}}, "atoms_at_the_interface": {"lower MoSi2": {"Si": {"atoms": 6, "mean_bader_charge_e": 0.02}, "Mo": {"atoms": 3, "mean_bader_charge_e": 0.22}}, "upper NiSi2": {"Si": {"atoms": 2, "mean_bader_charge_e": 0.05}, "Ni": {"atoms": 3, "mean_bader_charge_e": -0.73}}}}, "the leads' deeper relaxed planes": {"lower MoSi2": {"Si": {"atoms": 12, "mean_bader_charge_e": -0.05}, "Mo": {"atoms": 6, "mean_bader_charge_e": 0.12}}, "upper NiSi2": {"Si": {"atoms": 12, "mean_bader_charge_e": 0.4}, "Ni": {"atoms": 4, "mean_bader_charge_e": -0.89}}}, "net_bader_charge_e_per_nm2": {"lower MoSi2": 1.6, "upper NiSi2": -1.6}}, "notes": ["In r²SCAN, PBEsol and LAK: a crystal has few channels. "], "structure": {"about": "The relaxed slab. Its first 18 atoms and its next 24 are perfect crystal, which the lower and the upper lead continue.", "cell_A": [[7.7176, 0.0, 0.0], [-3.8588, 6.6943, 0.0], [0.0, 0.0, 36.0]], "atoms_A": [["Si", -1.274, 2.231, 8.774], ["Si", 2.584, 0.0, 8.774], ["Si", 2.584, 4.463, 8.774], ["Si", 5.133, 4.463, 8.774], ["Si", 1.274, 2.231, 8.774], ["Si", 5.133, 0.0, 8.774], ["Mo", 3.859, 2.231, 8.774], ["Mo", 0.0, 0.0, 8.774], ["Mo", 0.0, 4.463, 8.774], ["Si", -1.274, 4.463, 6.5], ["Si", 2.584, 2.231, 6.5], ["Si", 6.443, 0.0, 6.5], ["Si", 1.274, 0.0, 6.5], ["Si", 1.274, 4.463, 6.5], ["Si", 5.133, 2.231, 6.5], ["Mo", 3.859, 4.463, 6.5], ["Mo", 0.0, 2.231, 6.5], ["Mo", 3.859, 0.0, 6.5], ["Si", 1.931, 5.618, 23.069], ["Si", -1.928, 5.618, 23.069], ["Si", 0.001, 2.27, 23.069], ["Si", 3.86, 2.27, 23.069], ["Ni", 5.789, 1.154, 23.822], ["Ni", 1.931, 1.154, 23.822], ["Ni", 0.001, 4.501, 23.822], ["Ni", 3.86, 4.501, 23.822], ["Si", 0.001, 0.037, 24.576], ["Si", 3.86, 0.037, 24.576], ["Si", 1.931, 3.384, 24.576], ["Si", -1.928, 3.384, 24.576], ["Si", 0.001, 4.5, 26.15], ["Si", 3.86, 4.5, 26.15], ["Si", 5.789, 1.152, 26.15], ["Si", 1.931, 1.152, 26.15], ["Ni", 3.86, 0.036, 26.904], ["Ni", 0.001, 0.036, 26.904], ["Ni", -1.928, 3.383, 26.904], ["Ni", 1.931, 3.383, 26.904], ["Si", 1.931, 5.613, 27.657], ["Si", -1.928, 5.613, 27.657], ["Si", 0.001, 2.266, 27.657], ["Si", 3.86, 2.266, 27.657], ["Si", 2.592, 2.171, 15.639], ["Si", 6.431, 0.018, 15.66], ["Si", -1.373, 4.514, 15.424], ["Si", 1.373, 4.514, 15.424], ["Si", 5.125, 2.171, 15.639], ["Si", 1.286, 0.018, 15.66], ["Mo", 0.0, 2.242, 15.692], ["Mo", 0.0, 6.664, 15.434], ["Mo", 3.859, 4.461, 15.635], ["Si", 2.613, 4.452, 13.302], ["Si", -1.277, 2.234, 13.369], ["Si", 2.56, 0.009, 13.293], ["Si", 5.157, 0.009, 13.293], ["Si", 5.105, 4.452, 13.302], ["Si", 1.277, 2.234, 13.369], ["Mo", 0.0, 4.45, 13.312], ["Mo", 3.859, 2.234, 13.321], ["Mo", 0.0, 0.009, 13.348], ["Si", 6.446, 0.005, 11.044], ["Si", -1.278, 4.461, 11.035], ["Si", 2.582, 2.229, 11.053], ["Si", 5.136, 2.229, 11.053], ["Si", 1.271, 0.005, 11.045], ["Si", 1.278, 4.461, 11.035], ["Mo", 3.859, -0.004, 11.049], ["Mo", 3.859, 4.47, 11.045], ["Mo", 0.0, 2.231, 11.055], ["Si", 3.856, 0.453, 17.833], ["Si", 0.0, 4.781, 17.344], ["Ni", 1.867, 3.501, 17.513], ["Ni", -1.867, 3.501, 17.513], ["Ni", -0.001, 0.025, 17.604], ["Si", 3.859, 2.724, 18.311], ["Si", 0.0, 2.217, 18.32], ["Si", -2.027, 5.696, 18.447], ["Si", 2.025, 5.696, 18.447], ["Si", 0.001, 0.057, 19.942], ["Si", 3.86, 0.028, 20.164], ["Si", 1.93, 3.389, 19.885], ["Si", -1.928, 3.389, 19.885], ["Ni", 0.001, 2.292, 20.688], ["Ni", 3.86, 2.318, 20.751], ["Ni", 1.951, 5.595, 20.765], ["Ni", -1.949, 5.595, 20.765], ["Si", 1.925, 1.178, 21.478], ["Si", 5.795, 1.179, 21.479], ["Si", 3.86, 4.502, 21.527], ["Si", 0.001, 4.486, 21.498]]}, "run_times": ["r²SCAN relaxation of a bulk crystal, in our DFT code, 2 runs (3 atoms): 9 to 15 s each on 16 vCPUs (AMD EPYC, Intel Xeon).", "r²SCAN relaxation of the bulk crystals on their common plane lattice, in our DFT code (3 atoms): 97 s on 16 vCPUs (Intel Xeon).", "search for the stack's forms with the learned potentials PET-MAD-XS and PET-MAD, 4 runs (90 to 93 atoms): 506 to 1,099 s each on 16 vCPUs (AMD EPYC).", "r²SCAN relaxation of the stack, in our DFT code, 5 runs (90 to 93 atoms): 322 to 512 s each on 16 vCPUs (AMD EPYC, Intel Xeon).", "r²SCAN single point of a strained bulk crystal, in our DFT code (3 atoms): 56 s on 16 vCPUs (Intel Xeon).", "r²SCAN single point, in our DFT code, 4 runs (45 to 90 atoms): 280 to 1,088 s each on 16 vCPUs (AMD EPYC).", "r²SCAN relaxation of one of the parted halves, in our DFT code, 2 runs (45 to 48 atoms): 33 to 59 s each on 16 vCPUs (AMD EPYC, Intel Xeon).", "PBEsol relaxation of a bulk crystal, in our DFT code, 2 runs (3 atoms): 8 to 26 s each on 16 vCPUs (AMD EPYC, Intel Xeon).", "PBEsol single point, in our DFT code, 3 runs (45 to 90 atoms): 198 to 744 s each on 16 vCPUs (Intel Xeon).", "RPBE relaxation of a bulk crystal, in our DFT code, 2 runs (3 atoms): 15 to 25 s each on 16 vCPUs (AMD EPYC, Intel Xeon).", "RPBE single point, in our DFT code, 3 runs (45 to 90 atoms): 153 to 592 s each on 16 vCPUs (AMD EPYC, Intel Xeon).", "PBEsol single point of a strained bulk crystal, in our DFT code (3 atoms): 29 s on 16 vCPUs (AMD EPYC).", "RPBE single point of a strained bulk crystal, in our DFT code (3 atoms): 43 s on 16 vCPUs (Intel Xeon).", "r²SCAN transmission in our DFT code, 3 runs (171 atoms): 648 to 3,728 s each on 32 vCPUs (AMD EPYC, Intel Xeon).", "PBEsol transmission in our DFT code, 2 runs (171 atoms): 1,816 to 3,828 s each on 32 vCPUs (AMD EPYC, Intel Xeon).", "LAK transmission in our DFT code, 2 runs (171 atoms): 1,409 to 3,823 s each on 32 vCPUs (AMD EPYC, Intel Xeon)."]}